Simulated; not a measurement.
{"title": "Electromigration barriers: the Ta vacancy on Ta2Si(110)", "crystal": {"formula": "Ta2Si", "structure": "CuAl2 type", "space group": "I4/mcm (140)", "r²SCAN conventional cell's edges in Å, and its angles": [6.166, 6.166, 5.051, 90.0, 90.0, 90.0]}, "face": "An ideal cut, bare and relaxed, with no search for a reconstruction or segregation. It has Si and Ta outermost. Of this plane's 4 ideal cuts it's the lowest in r²SCAN, at the exact composition. Those cuts are all between whole layers. A face with only part of its top layer wasn't among them, and can be lower.", "method": "Plane-wave PAW DFT, in a periodic slab of 120 atoms, 9.1 Å thick, with its lowest layers held, about 15 Å of vacuum and a dipole correction, at the perfect crystal's lattice at 0 K, with no spin–orbit coupling or zero-point energy. The learned potential PET-MAD proposed the starting structures, and gives none of the values. Structures and vibrations are r²SCAN's, without spin, with 0.25 eV of Gaussian smearing and k-points about 0.24 Å⁻¹ apart. Energies are single points on an interpolated mesh that is twice as fine, extrapolated from 0.15 eV of smearing to none, each with a search for lower electronic and magnetic states at 0.36 Å⁻¹. PBEsol and RPBE take those structures, scaled to their own volumes of the crystal. The smooth cutoff's middle is 360 eV in r²SCAN and 360 eV in the others. In our usual cell, of 60 sites, the defect came too near its own image, so the whole search was repeated in this wider one. Forms or routes that had seemed lower in a narrower cell were then tried in this one by DFT, where they fitted, which gave nothing lower by over 0.03 eV. The runs below include every cell's, and our tests of size began from the usual cells. The chemical potentials come from a bulk cell of 96 sites.", "lab_check": "This method missed its lab check. The main method differed from 11 measured barriers of a metal's own adatom, on faces of Al, Cu, Ir, Rh and W, by 22% on average (9 too high), and gave no value for 1 more. Our limit for passing is 20%. Vacancies, formation energies and compounds' faces are unchecked.", "our_tests": "In r²SCAN, on pure metals, larger slabs moved 47 defects' easiest barriers on average by 5% of their mean size (0.29 eV at most, and 8 by over 10%), their formation energies by 10% (0.22 eV, and 22), and 39 activation energies by 4% (0.28 eV, and 7). Denser k-points moved barriers and activation energies by under 1% on average, and δD's prefactor by up to twofold. Compounds' faces weren't tested so. A search can miss a lower form or route. ", "about": "As this defect travels it carries 1 Ta atom the other way. A migration barrier is the highest saddle of the lowest route found on which the defect advances without end, over the lowest form that has the same atoms, which needn't lie on that route. How much it carries depends on its number too, so the activation energy adds its formation energy, with atoms taken from or given to the bulk. That is an effective energy at 300 °C, with the chemical potentials that the bulk's single defects set at the exact composition. δD is its number per area in equilibrium, with its vibrations' entropy, times its diffusion coefficient and an atom's volume, on a terrace with no steps or thermal expansion. Neither δD nor the activation energy is given where it forms for under 0.15 eV in this slab, since a face with so cheap a defect wouldn't stay as it was cut. Rates are from classical harmonic transition-state theory, with the forms in equilibrium with each other, and are poor for barriers under about 0.15 eV. All methods use r²SCAN's vibrations of all the free atoms, in which any mode under 0.7 THz counts as that, but for a saddle's unstable one. Diffusion is that of a walk on the listed hops. A hop with no prefactor of its own takes that of r²SCAN's limiting one, and a form with no vibrations of its own takes the entropy of r²SCAN's lowest. The walk's count of parallel paths can be threefold off. The temperatures stand for a working chip, an accelerated test and the hottest step in making its wiring, at zero pressure. The current's force isn't calculated here. Lengths are in Å, volumes in Å³, charges in e and moments in μB. Bader charges are rough, and are left out where the program found their basins unstable.", "search": {"about": "The potential tried hops of near atoms of either element into an empty site, and of two in a chain where one alone fell back. The defect had to stay within about 5 Å across, with at most three further misplaced atoms or empty sites, and no deeper than 1.6 Å. It sought no saddle over 7 eV. r²SCAN screened the likely hops by single points, and refined the lowest routes by climbing-image elastic bands.", "on the potential": {"forms": 71, "elastic bands": 435}, "in r²SCAN": {"single points": 45, "relaxations": 10, "elastic bands": 12}}, "effective formation energy of its lowest form, eV": {"r²SCAN": 0.1, "RPBE": 0.07}, "supercell": [[12.6094, 4.3709, 0.0], [-2.4816, 13.1127, 0.0], [0.0, 0.0, 24.0]], "top layers of the clean face, in r²SCAN": {"Si": {"mean Bader charge": -0.9}, "Ta": {"mean Bader charge": 0.58}}, "forms, with energies over each method's lowest": [{"form": 1, "energy, eV": {"r²SCAN": 0.0, "PBEsol": 0.0, "RPBE": 0.0}, "in r²SCAN": {"parts": [{"part": "Ta vacancy", "site's depth under the top": 0.0, "neighbours": {"Si": "4 at 2.51", "Ta": "2 at 2.81, 2 at 2.91"}, "neighbours in the perfect cell": {"Si": "4 at 2.53", "Ta": "2 at 2.81, 2 at 2.91"}, "neighbours' mean Bader charges": {"Si": -0.89, "Ta": 0.68}}], "structure": {"elements, in order": "Si16Ta32Si32Ta39", "positions": [[1.899, 3.2782, 6.5], [0.633, 1.0927, 6.5], [4.4309, 7.6491, 6.5], [3.1649, 5.4636, 6.5], [1.9242, 12.02, 6.5], [0.6582, 9.8346, 6.5], [9.4697, 7.6491, 6.5], [8.2037, 5.4636, 6.5], [6.9629, 12.02, 6.5], [5.6969, 9.8346, 6.5], [6.9377, 3.2782, 6.5], [3.1901, 14.2055, 6.5], [-0.6078, 7.6491, 6.5], [10.7356, 9.8346, 6.5], [9.4949, 16.3909, 6.5], [8.2289, 14.2055, 6.5], [-0.6204, 3.2782, 7.2539], [1.9048, 13.4906, 8.68], [1.9183, 1.8076, 8.68], [-0.6204, 3.2782, 10.1062], [1.9116, 7.6491, 7.2539], [6.9184, 4.7488, 8.68], [4.4503, 6.1785, 8.68], [1.9116, 7.6491, 10.1062], [-0.5952, 12.02, 7.2539], [4.4116, 9.1197, 8.68], [1.9435, 10.5494, 8.68], [-0.5952, 12.02, 10.1062], [6.9503, 7.6491, 7.2539], [11.9571, 4.7488, 8.68], [9.489, 6.1785, 8.68], [6.9503, 7.6491, 10.1062], [4.4435, 12.02, 7.2539], [9.4503, 9.1197, 8.68], [6.9822, 10.5494, 8.68], [4.4435, 12.02, 10.1062], [4.4183, 3.2782, 7.2539], [6.9436, 13.4906, 8.68], [4.4755, 14.9203, 8.68], [4.4183, 3.2782, 10.1062], [9.4823, 12.02, 7.2539], [1.8796, 4.7488, 8.68], [-0.5885, 6.1785, 8.68], [9.4823, 12.02, 10.1062], [9.4571, 3.2782, 7.2539], [-0.6271, 9.1197, 8.68], [9.5142, 14.9203, 8.68], [9.4571, 3.2782, 10.1062], [0.6289, 1.0917, 10.882], [1.8979, 3.2823, 10.882], [1.8673, 3.2913, 15.2883], [0.6059, 1.1138, 15.2885], [3.1666, 5.4681, 10.8785], [4.4321, 7.651, 10.8852], [4.4459, 7.6655, 15.4001], [3.1469, 5.4366, 15.4205], [0.6593, 9.8365, 10.8852], [1.9234, 12.0214, 10.8856], [1.9108, 12.0302, 15.4321], [0.6649, 9.8559, 15.4001], [8.202, 5.4591, 10.8785], [9.4708, 7.645, 10.8821], [9.5013, 7.6361, 15.2884], [8.2216, 5.4907, 15.4206], [5.6985, 9.8346, 10.8856], [6.9637, 12.0186, 10.8856], [6.9763, 12.0099, 15.4322], [5.7124, 9.828, 15.4321], [3.1886, 14.2054, 10.8856], [6.9365, 3.2763, 10.8852], [6.9226, 3.2618, 15.4002], [3.1747, 14.212, 15.4322], [10.7398, 9.8356, 10.882], [-0.6047, 7.6528, 10.8785], [-0.6224, 7.6201, 15.4202], [10.7627, 9.8135, 15.2884], [8.2278, 14.2035, 10.8852], [9.4918, 16.3873, 10.8785], [9.5095, 16.42, 15.4204], [8.2221, 14.1843, 15.4], [3.1451, 1.0969, 11.6598], [0.611, 2.5649, 13.0978], [10.7575, 8.3624, 13.0978], [3.1371, 1.1016, 14.4316], [5.6843, 5.4636, 11.6513], [3.1555, 6.9188, 13.1108], [0.6591, 8.3649, 13.1108], [5.6843, 5.4636, 14.4214], [1.902, 7.6326, 15.5599], [3.1776, 9.8347, 11.6481], [0.642, 11.312, 13.1033], [-1.8087, 12.7082, 13.0762], [3.1823, 9.8428, 14.4054], [-0.6083, 12.034, 15.682], [10.7167, 5.4527, 11.6444], [8.1509, 6.9388, 13.0762], [5.7205, 8.3701, 13.1034], [10.7318, 5.4788, 14.3801], [6.9688, 7.6447, 15.682], [8.2235, 9.8303, 11.6599], [5.6883, 11.2989, 13.1105], [3.1987, 12.7411, 13.1105], [8.2316, 9.8258, 14.4316], [4.4435, 12.02, 15.616], [5.7095, 14.2053, 11.6481], [5.648, 2.5572, 13.1034], [3.2177, 3.9885, 13.0761], [5.7047, 14.1973, 14.4054], [4.3997, 3.2826, 15.6819], [0.652, 5.4745, 11.6443], [10.6958, 11.3319, 13.0762], [8.245, 12.7281, 13.1033], [0.6367, 5.4486, 14.38], [9.4953, 12.0061, 15.682], [-1.8612, 9.8346, 11.6513], [8.2279, 15.6751, 13.1108], [8.2131, 4.0086, 13.1109], [-1.8611, 9.8346, 14.4215], [9.4666, 3.2947, 15.5598]]}}}, {"form": 2, "energy, eV": {"r²SCAN": 0.64, "PBEsol": 0.6, "RPBE": 0.64}, "in r²SCAN": {"parts": [{"part": "Si vacancy", "site's depth under the top": 0.2}, {"part": "Si on Ta's site", "site's depth under the top": 0.0}], "the parts' distances from each other, from an antisite's lattice site": [2.53]}}, {"form": 3, "energy, eV": {"r²SCAN": 0.78, "PBEsol": 0.72, "RPBE": 0.8}, "in r²SCAN": {"parts": [{"part": "Ta vacancy", "site's depth under the top": 0.0}, {"part": "Si on Ta's site", "site's depth under the top": 0.0}, {"part": "Ta on Si's site", "site's depth under the top": 0.2}], "the parts' distances from each other, from an antisite's lattice site": [5.04, 2.53, 2.53]}}, {"form": 4, "energy, eV": {"r²SCAN": 2.26, "PBEsol": 2.15, "RPBE": 2.11}, "in r²SCAN": {"parts": [{"part": "Si vacancy", "site's depth under the top": 0.2}, {"part": "Si on Ta's site", "site's depth under the top": 1.2}], "the parts' distances from each other, from an antisite's lattice site": [2.72], "other atoms far off any site, with that distance": [["Ta", 0.68]]}}, {"form": 5, "energy, eV": {"r²SCAN": 2.35, "PBEsol": 2.18, "RPBE": 2.26}, "in r²SCAN": {"parts": [{"part": "Si vacancy", "site's depth under the top": 0.2}, {"part": "Si on Ta's site", "site's depth under the top": 0.0}, {"part": "Si on Ta's site", "site's depth under the top": 1.2}, {"part": "Ta on Si's site", "site's depth under the top": 0.2, "moment": 0.26}], "the parts' distances from each other, from an antisite's lattice site": [2.53, 2.72, 2.53, 4.53, 2.53, 2.72], "other atoms far off any site, with that distance": [["Ta", 1.35], ["Si", 0.6]]}}, {"form": 6, "energy, eV": {"r²SCAN": 2.68, "PBEsol": 2.79, "RPBE": 2.51}, "in r²SCAN": {"parts": [{"part": "Ta vacancy", "site's depth under the top": 1.2}]}}, {"form": 7, "energy, eV": {"r²SCAN": 2.87, "PBEsol": 2.69, "RPBE": 2.66}, "in r²SCAN": {"parts": [{"part": "Ta vacancy", "site's depth under the top": 0.0}, {"part": "Si on Ta's site", "site's depth under the top": 1.2}, {"part": "Ta on Si's site", "site's depth under the top": 0.2}], "the parts' distances from each other, from an antisite's lattice site": [4.53, 2.53, 2.72]}}, {"form": 8, "energy, eV": {"r²SCAN": 3.59, "PBEsol": 3.64, "RPBE": 3.48}, "in r²SCAN": {"parts": [{"part": "Ta vacancy", "site's depth under the top": 1.2}, {"part": "Si on Ta's site", "site's depth under the top": 0.0}, {"part": "Ta on Si's site", "site's depth under the top": 0.2, "moment": 0.31}], "the parts' distances from each other, from an antisite's lattice site": [4.53, 2.72, 2.53]}}], "hops, with energies likewise": [{"hop": 1, "from form": 2, "to form": 1, "moves": ["Si goes 2.44 Å, from Ta's site to Si's site"], "saddle, eV": {"r²SCAN": 1.63, "PBEsol": 1.52, "RPBE": 1.49}}, {"hop": 2, "from form": 2, "to form": 3, "moves": ["Ta goes 2.29 Å, from Ta's site to Si's site"], "saddle, eV": {"r²SCAN": 1.71, "PBEsol": 1.57, "RPBE": 1.68}}, {"hop": 3, "from form": 1, "to form": 6, "moves": ["Ta goes 2.53 Å, from Ta's site to Ta's site"], "saddle, eV": {"r²SCAN": 3.15, "PBEsol": 3.17, "RPBE": 2.96}, "r²SCAN Vineyard prefactor from form 1, THz": 25.0}, {"hop": 4, "from form": 4, "to form": 6, "moves": ["Si goes 3.07 Å, from Ta's site to Si's site"], "saddle, eV": {"r²SCAN": 3.43, "PBEsol": 3.42, "RPBE": 3.2}}, {"hop": 5, "from form": 4, "to form": 7, "moves": ["Ta goes 2.16 Å, from Ta's site to Si's site"], "saddle, eV": {"r²SCAN": 3.44, "PBEsol": 3.22, "RPBE": 3.23}}, {"hop": 6, "from form": 7, "to form": 5, "moves": ["Si goes 2.43 Å, from Si's site to Ta's site", "Ta goes 1.47 Å, from Si's site to off the sites"], "saddle, eV": {"r²SCAN": 3.84, "PBEsol": 3.57, "RPBE": 3.54}}, {"hop": 7, "from form": 8, "to form": 2, "moves": ["Ta goes 2.94 Å, from Si's site to Ta's site"], "saddle, eV": {"r²SCAN": 3.96, "PBEsol": 3.82, "RPBE": 3.76}}, {"hop": 8, "from form": 5, "to form": 8, "moves": ["Si goes 3.27 Å, from Ta's site to Si's site", "Ta goes 1.45 Å, from off the sites to Si's site"], "saddle, eV": {"r²SCAN": 3.99, "PBEsol": 3.95, "RPBE": 3.77}, "r²SCAN Vineyard prefactor from form 1, THz": 110.0}, {"hop": 9, "from form": 1, "to form": 3, "moves": ["Si goes 2.52 Å, from Si's site to Ta's site", "Si swings aside and back", "Ta goes 2.62 Å, from Ta's site to Si's site"], "saddle, eV": {"r²SCAN": 4.02, "PBEsol": 4.0, "RPBE": 3.69}, "r²SCAN Vineyard prefactor from form 1, THz": 1300.0}], "directions": {"along [001]": {"the hops in one period of r²SCAN's route, each in some orientation and sense": [3, 3], "limiting hop": {"r²SCAN": 3, "PBEsol": 3, "RPBE": 3}, "migration barrier, eV": {"r²SCAN": 3.15, "PBEsol": 3.17, "RPBE": 2.96, "spread": "0.21 eV, or 7% of their mean size"}, "activation energy, with its formation, eV": {"PBEsol": 3.33}, "rates": {"r²SCAN unstable mode, i THz": 1.7, "r²SCAN Vineyard prefactor from form 1, in the fixed cell, THz": 25.0, "log10 of the passages over one such saddle each way, per second, over the number of defects in the lowest form": {"100 °C": {"r²SCAN": -29.1, "PBEsol": -29.4, "RPBE": -26.5, "spread": 2.9}, "300 °C": {"r²SCAN": -14.3, "PBEsol": -14.5, "RPBE": -12.6, "spread": 1.9}, "400 °C": {"r²SCAN": -10.2, "PBEsol": -10.3, "RPBE": -8.7, "spread": 1.6}}}, "log10 of the defect's own diffusion coefficient at 300 °C, in cm²/s": {"r²SCAN": -29.2, "PBEsol": -29.4, "RPBE": -27.5}, "log10 of δD, in cm³/s": {"100 °C": {"PBEsol": -55.0, "spread": 0.0}, "300 °C": {"PBEsol": -39.3, "spread": 0.0}, "400 °C": {"PBEsol": -35.0, "spread": 0.0}}, "limiting saddle, in r²SCAN": {"moving atoms": [{"element": "Ta", "off the straight line": 0.13, "neighbours": {"Si": "2 at 2.48, 2 at 3.09", "Ta": "2 at 2.61"}, "Bader charge": 0.44}], "structure": {"elements, in order": "Si16Ta32Si32Ta39", "positions": [[1.899, 3.2782, 6.5], [0.633, 1.0927, 6.5], [4.4309, 7.6491, 6.5], [3.165, 5.4636, 6.5], [1.9242, 12.02, 6.5], [0.6582, 9.8346, 6.5], [9.4697, 7.6491, 6.5], [8.2037, 5.4636, 6.5], [6.9629, 12.02, 6.5], [5.6969, 9.8346, 6.5], [6.9377, 3.2782, 6.5], [3.1901, 14.2055, 6.5], [-0.6078, 7.6491, 6.5], [10.7356, 9.8346, 6.5], [9.4949, 16.3909, 6.5], [8.2289, 14.2055, 6.5], [-0.6204, 3.2782, 7.2539], [1.9048, 13.4906, 8.68], [1.9183, 1.8076, 8.68], [-0.6204, 3.2782, 10.1062], [1.9116, 7.6491, 7.2539], [6.9184, 4.7488, 8.68], [4.4503, 6.1785, 8.68], [1.9116, 7.6491, 10.1062], [-0.5952, 12.02, 7.2539], [4.4116, 9.1197, 8.68], [1.9435, 10.5494, 8.68], [-0.5952, 12.02, 10.1062], [6.9503, 7.6491, 7.2539], [11.9571, 4.7488, 8.68], [9.489, 6.1785, 8.68], [6.9503, 7.6491, 10.1062], [4.4435, 12.02, 7.2539], [9.4503, 9.1197, 8.68], [6.9822, 10.5494, 8.68], [4.4435, 12.02, 10.1062], [4.4183, 3.2782, 7.2539], [6.9436, 13.4906, 8.68], [4.4755, 14.9203, 8.68], [4.4183, 3.2782, 10.1062], [9.4823, 12.02, 7.2539], [1.8796, 4.7488, 8.68], [-0.5885, 6.1785, 8.68], [9.4823, 12.02, 10.1062], [9.4571, 3.2782, 7.2539], [-0.6271, 9.1197, 8.68], [9.5142, 14.9203, 8.68], [9.4571, 3.2782, 10.1062], [0.6143, 1.0841, 10.8598], [1.9143, 3.2911, 10.8554], [1.8061, 3.234, 15.3193], [0.8508, 1.015, 15.4514], [3.1698, 5.4617, 10.8844], [4.4274, 7.6488, 10.8916], [4.3973, 7.6426, 15.4107], [3.0994, 5.4051, 15.4352], [0.6597, 9.8314, 10.8916], [1.9257, 12.016, 10.8896], [1.9382, 12.0, 15.4175], [0.6693, 9.8021, 15.4109], [8.2234, 5.462, 10.8893], [9.4715, 7.6286, 10.8598], [9.2939, 7.7993, 15.4514], [8.2082, 5.5484, 15.3958], [5.6927, 9.8339, 10.8896], [6.9656, 12.0207, 10.8856], [6.968, 12.0607, 15.4401], [5.6726, 9.8368, 15.4174], [3.1894, 14.2082, 10.8856], [6.9375, 3.2787, 10.8831], [6.9576, 3.2652, 15.4043], [3.2229, 14.2301, 15.4402], [10.7392, 9.8542, 10.8554], [-0.6119, 7.6524, 10.8844], [-0.626, 7.5632, 15.4351], [10.7435, 9.7321, 15.3192], [8.2294, 14.2056, 10.8831], [9.4836, 16.4073, 10.8893], [9.5661, 16.4371, 15.396], [8.2077, 14.2163, 15.4043], [3.146, 1.089, 11.6417], [0.6821, 2.5334, 13.0062], [10.6949, 8.4085, 13.0063], [3.2311, 1.0961, 14.4155], [5.691, 5.4737, 11.6548], [3.1333, 6.9042, 13.1132], [0.6576, 8.3383, 13.1132], [5.6499, 5.4474, 14.4258], [1.885, 7.6032, 15.5843], [3.1759, 9.8317, 11.6442], [0.636, 11.2994, 13.1208], [-1.7828, 12.7386, 13.0689], [3.1682, 9.8184, 14.3925], [-0.5615, 11.9556, 15.7135], [10.725, 5.4669, 11.8105], [8.1644, 6.9763, 13.0689], [5.7126, 8.3586, 13.1207], [11.4731, 6.7583, 14.8789], [6.8777, 7.6462, 15.7135], [8.2162, 9.8272, 11.6417], [5.6829, 11.3091, 13.1136], [3.2103, 12.7414, 13.1137], [8.1801, 9.9045, 14.4155], [4.4486, 12.0288, 15.6238], [5.7093, 14.2051, 11.6455], [5.6653, 2.5627, 13.107], [3.2086, 3.9771, 13.0951], [5.7145, 14.214, 14.4163], [4.4028, 3.2772, 15.6744], [0.6445, 5.4618, 11.6393], [10.6904, 11.3183, 13.095], [8.2412, 12.7458, 13.107], [0.5975, 5.3807, 14.3947], [9.4891, 12.006, 15.6744], [-1.8557, 9.8454, 11.6548], [8.2448, 15.6704, 13.0887], [8.2005, 4.0208, 13.0887], [-1.8581, 9.7967, 14.4258], [9.5556, 3.4483, 15.4023]]}}}, "across [001]": {"the hops in one period of r²SCAN's route, each in some orientation and sense": [8, 7, 1, 3, 4, 5, 6], "limiting hop": {"r²SCAN": 8, "PBEsol": 8, "RPBE": 9}, "migration barrier, eV": {"r²SCAN": 3.99, "PBEsol": 3.95, "RPBE": 3.69, "spread": "0.30 eV, or 8% of their mean size"}, "activation energy, with its formation, eV": {"PBEsol": 4.11}, "rates": {"r²SCAN unstable mode, i THz": 3.2, "r²SCAN Vineyard prefactor from form 1, in the fixed cell, THz": 110.0, "prefactor in a method with another limiting hop or lowest form, from r²SCAN's vibrations of those, as used, THz": {"RPBE": 1300.0}, "log10 of the passages over one such saddle each way, per second, over the number of defects in the lowest form": {"100 °C": {"r²SCAN": -39.9, "PBEsol": -39.3, "RPBE": -34.7, "spread": 5.2}, "300 °C": {"r²SCAN": -21.1, "PBEsol": -20.7, "RPBE": -17.3, "spread": 3.8}, "400 °C": {"r²SCAN": -15.9, "PBEsol": -15.5, "RPBE": -12.5, "spread": 3.4}}}, "log10 of the defect's own diffusion coefficient at 300 °C, in cm²/s": {"r²SCAN": -34.3, "PBEsol": -34.1, "RPBE": -31.4}, "log10 of δD, in cm³/s": {"100 °C": {"PBEsol": -63.6, "spread": 0.0}, "300 °C": {"PBEsol": -44.0, "spread": 0.0}, "400 °C": {"PBEsol": -38.6, "spread": 0.0}}, "limiting saddle, in r²SCAN": {"moving atoms": [{"element": "Si", "off the straight line": 0.28, "neighbours": {"Ta": "1 at 2.47, 2 at 2.51, 1 at 2.58", "Si": "1 at 2.81"}, "Bader charge": -0.81}, {"element": "Ta", "off the straight line": 0.14, "neighbours": {"Si": "1 at 2.47, 1 at 2.50, 1 at 2.52", "Ta": "1 at 2.67, 1 at 2.70"}, "Bader charge": 0.32}], "structure": {"elements, in order": "Si16Ta32Si32Ta39", "positions": [[1.899, 3.2782, 6.5], [0.633, 1.0927, 6.5], [4.4309, 7.6491, 6.5], [3.165, 5.4636, 6.5], [1.9242, 12.02, 6.5], [0.6582, 9.8346, 6.5], [9.4697, 7.6491, 6.5], [8.2037, 5.4636, 6.5], [6.9629, 12.02, 6.5], [5.6969, 9.8346, 6.5], [6.9377, 3.2782, 6.5], [3.1901, 14.2055, 6.5], [-0.6078, 7.6491, 6.5], [10.7356, 9.8346, 6.5], [9.4949, 16.3909, 6.5], [8.2289, 14.2055, 6.5], [-0.6204, 3.2782, 7.2539], [1.9048, 13.4906, 8.68], [1.9183, 1.8076, 8.68], [-0.6204, 3.2782, 10.1062], [1.9116, 7.6491, 7.2539], [6.9184, 4.7488, 8.68], [4.4503, 6.1785, 8.68], [1.9116, 7.6491, 10.1062], [-0.5952, 12.02, 7.2539], [4.4116, 9.1197, 8.68], [1.9435, 10.5494, 8.68], [-0.5952, 12.02, 10.1062], [6.9503, 7.6491, 7.2539], [11.9571, 4.7488, 8.68], [9.489, 6.1785, 8.68], [6.9503, 7.6491, 10.1062], [4.4435, 12.02, 7.2539], [9.4503, 9.1197, 8.68], [6.9822, 10.5494, 8.68], [4.4435, 12.02, 10.1062], [4.4183, 3.2782, 7.2539], [6.9436, 13.4906, 8.68], [4.4755, 14.9203, 8.68], [4.4183, 3.2782, 10.1062], [9.4823, 12.02, 7.2539], [1.8796, 4.7488, 8.68], [-0.5885, 6.1785, 8.68], [9.4823, 12.02, 10.1062], [9.4571, 3.2782, 7.2539], [-0.6271, 9.1197, 8.68], [9.5142, 14.9203, 8.68], [9.4571, 3.2782, 10.1062], [0.6205, 1.0921, 10.8909], [1.9037, 3.2741, 10.888], [1.9088, 3.277, 15.3756], [0.7376, 1.042, 15.3744], [3.1611, 5.4542, 10.8771], [4.4179, 7.6389, 10.854], [4.4426, 7.6289, 15.3272], [3.1974, 5.4481, 15.4533], [0.6607, 9.8297, 10.891], [1.9272, 12.015, 10.8915], [1.9403, 12.0089, 15.4385], [0.6663, 9.8059, 15.4331], [8.2126, 5.4577, 10.8808], [9.4867, 7.6506, 10.8637], [6.8972, 7.6398, 15.3317], [8.9055, 5.7162, 14.9222], [5.6938, 9.8436, 10.8542], [6.9647, 12.0308, 10.871], [6.9645, 11.9978, 15.4331], [5.6881, 9.8244, 15.2892], [3.1908, 14.2055, 10.8904], [6.9399, 3.2759, 10.8875], [6.9842, 3.2577, 15.4028], [3.2285, 14.2042, 15.4496], [10.7435, 9.8359, 10.8769], [-0.6073, 7.6462, 10.8857], [-0.5958, 7.5997, 15.4521], [10.8662, 9.8027, 15.3484], [8.2304, 14.2059, 10.8881], [9.4804, 16.401, 10.8951], [9.5478, 16.3039, 15.3804], [8.2415, 14.1647, 15.389], [3.1555, 1.0871, 11.652], [0.6282, 2.5492, 13.0843], [10.7003, 8.3686, 13.0828], [3.228, 1.099, 14.4179], [5.6788, 5.4575, 11.6442], [3.1506, 6.9146, 13.0928], [0.6796, 8.345, 13.115], [5.6931, 5.4425, 14.3842], [1.9342, 7.6221, 15.6433], [3.1834, 9.8244, 11.6471], [0.6434, 11.2909, 13.1293], [-1.7668, 12.6872, 13.0586], [3.1842, 9.8098, 14.4143], [-0.5829, 11.9906, 15.6607], [10.7197, 5.4839, 11.7813], [8.0849, 7.0609, 12.9696], [5.6528, 8.3908, 13.0152], [11.8958, 7.4466, 15.4064], [9.3262, 7.9258, 15.9444], [8.2206, 9.8515, 11.6059], [5.6583, 11.32, 13.0627], [3.2084, 12.7339, 13.122], [8.2234, 9.8162, 14.3588], [4.4594, 12.0021, 15.6578], [5.7104, 14.1993, 11.6496], [5.6805, 2.5613, 13.1193], [3.2175, 3.9899, 13.1127], [5.7307, 14.184, 14.4234], [4.4588, 3.2826, 15.6698], [0.6504, 5.4619, 11.6382], [10.711, 11.2857, 13.0998], [8.2393, 12.7142, 13.0996], [0.7035, 5.4454, 14.399], [9.474, 11.9441, 15.6546], [-1.8576, 9.8305, 11.6498], [8.226, 15.6596, 13.108], [8.235, 4.0259, 13.097], [-1.8417, 9.7494, 14.4227], [9.5349, 3.3558, 15.4985]]}}}}, "for reference, copper's vacancy on (111), calculated alike": {"migration barrier, eV": {"r²SCAN": 0.74, "PBEsol": 0.75, "RPBE": 0.63}, "activation energy, with its formation, eV": {"r²SCAN": 1.61, "PBEsol": 1.68, "RPBE": 1.35}}, "doubts": ["In r²SCAN the Ta vacancy on (110) forms for under 0.15 eV, so in equilibrium this face wouldn't stay as it was cut.", "Some of these results are doubtful; see the notes after them."], "notes_on_the_results": {"doubts": ["The search found other magnetic states, lower by up to 0.05 eV in r²SCAN. Their energies are used, but their structures weren't relaxed again. r²SCAN tends to overstate metals' magnetism.", "In r²SCAN the Si adatom on (110) forms for under 0.15 eV, so in equilibrium this face wouldn't stay as it was cut."]}, "run_times": ["r²SCAN relaxation of the crystal, and its stresses in each functional, in the DFT code (6 atoms): 77 s on 16 vCPUs (AMD EPYC).", "r²SCAN relaxation of the clean face in the DFT code (15 atoms): 16 s on 16 vCPUs (AMD EPYC).", "r²SCAN relaxation, 3 runs (59 to 60 atoms): 23 to 94 s each on 16 vCPUs (AMD EPYC, Intel Xeon 6975P-C).", "r²SCAN single point, with a search for lower electronic states, in the DFT code (60 atoms): 1,074 s on 16 vCPUs (Intel Xeon).", "PBEsol single point, with a search for lower electronic states, in the DFT code, 23 runs (59 to 120 atoms): 14 to 30 s each on one H100.", "RPBE single point, with a search for lower electronic states, in the DFT code, 23 runs (59 to 120 atoms): 15 to 31 s each on one H100.", "r²SCAN vibrations in the DFT code, 3 runs (59 to 120 atoms): 30 to 89 s each on one H100.", "search for forms and paths on a learned potential, 2 runs (59 to 119 atoms): 970 to 3,460 s each on 16 vCPUs (AMD EPYC, Intel Xeon).", "r²SCAN single points on proposed structures in the DFT code, 16 runs (59 to 119 atoms): 11 to 25 s each on one H100.", "r²SCAN climbing-image elastic band in the DFT code, 26 runs (59 to 119 atoms): 25 to 216 s each on one H100.", "r²SCAN relaxation, 20 runs (59 to 120 atoms): 10 to 20 s each on one H100.", "r²SCAN single point, with a search for lower electronic states, in the DFT code, 22 runs (59 to 120 atoms): 33 to 76 s each on one H100.", "r²SCAN vibrations, for some of the atoms, in the DFT code, 20 runs (59 to 119 atoms): 79 to 219 s each on one H100.", "search for forms and paths on a learned potential (59 atoms): 569 s on 32 vCPUs (AMD EPYC)."]}